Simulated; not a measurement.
{"formula": "Co2Zn11", "space_group": "I-43m", "property": "vacancy", "of": {"defect": "Co vacancy", "charge": 0}, "method": {"name": "r²SCAN supercell, relaxed in a fixed cell", "program": "dft", "known_error": "In 25 pure metals the vacancy's energy was 0.3 eV from the measured one on average and up to 1.1 eV off; no alloy or metallic compound was checked, and of magnetic compounds only two oxides, whose O vacancies were 0.3 and 0.9 eV too high."}, "notes": ["It is in a ferromagnetic supercell of 104 atoms that repeats every 12.5 Å.", "In the compound the chemical potential of Co is at most its element's, and wherever it is lower, the vacancy costs less by as much.", "The remaining notes are on the crystal's structure and ground state.", "r²SCAN can give a metal moments that are too large, or that the real one lacks, and can choose the wrong order."], "structure": {"cell": {"a": 8.837}, "sites": [["Co", "8c", 0.1727, 0.1727, 0.1727], ["Zn", "8c", 0.3964, 0.3964, 0.3964], ["Zn", "12e", 0.3552, 0, 0], ["Zn", "24g", 0.1949, 0.1949, 0.4524]], "relaxed_in": "r²SCAN", "starting_structure": "a measured one from the Crystallography Open Database"}, "values": {"formation_energy_with_its_atom_put_in_its_element_eV": 0.77, "the_same_with_no_atom_moved_eV": 0.86, "element_as": "ferromagnetic fcc Co (space group Fm-3m, lower in r²SCAN than its usual form)", "change_of_net_moment_muB": -1.5}, "ground_state": {"method": "r²SCAN", "program": "dft", "energy_above_hull_meV_per_atom": 0, "magnetic_order": "ferromagnetic"}, "notes_on_the_results": {"notes": ["Relaxing moves the nearest atoms: 12 Zn by 0.01 Å inwards on average.", "A learned potential (PET-OMat) gave DFT its first guess, and found no other low minimum by pushing the atoms around this vacancy."]}, "run_times": {"this_property": ["The learned potential PET-OMat, relaxations of a supercell with a vacancy (103 atoms, 1 defect position): 37 s on 16 vCPUs (AMD EPYC).", "r²SCAN relaxation in a fixed cell, 2 runs (16 k-points, spin-polarised, 4 steps): 2.4 min (104 atoms) and 2.8 min (103 atoms) on 16 vCPUs (Intel Xeon).", "r²SCAN single point, 3 runs (spin-polarised): from 67 s (26 atoms, 500 k-points) to 11 min (103 atoms, 5×5×5 k-mesh) on 16 vCPUs (Intel Xeon), summing to 14 min.", "r²SCAN single point (26 atoms, 4×4×4 k-mesh, spin-polarised): 65 s on 4 vCPUs (Intel Xeon).", "Together these used 5.4 vCPU-hours.", "Its runs, timed or not, include those on the perfect crystal, but not any shared ones behind its element's energy."]}}